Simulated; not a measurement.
{"formula": "YAg4", "space_group": "I4/m", "property": "Bader charges", "method": {"name": "r²SCAN, with Bader's analysis of the density", "program": "our DFT code", "known_error": "In our tests on over 100 crystals, our DFT code's and VASP's mean charges of an element differed by 0.01 e in the median, and by about 0.3 e at most, in perchlorates, where our DFT code's match a calculation with all the electrons."}, "notes": ["A Bader charge is not an oxidation state: in a salt it's usually smaller, and in an alloy it also counts how the atoms share the space.", "Our own script averages the atoms' charges, and gives any maximum of the density on a bond between two like atoms of a non-metal or metalloid to those atoms.", "Electrons between the atoms, as in an electride, count as an atom's unless the density has a maximum there."], "values": {"mean_charges_e": {"Y": 1.7, "Ag": -0.43}, "mean_basin_volumes_Å3": {"Y": 14.9, "Ag": 20.4}}, "structure": {"cell": {"a": 6.712, "c": 4.28}, "sites": [["Y", "2a", 0, 0, 0], ["Ag", "8h", 0.1952, 0.4093, 0]], "relaxed_in": "r²SCAN", "starting_structure": "a calculated one from the Open Quantum Materials Database"}, "ground_state": {"method": "r²SCAN", "program": "our DFT code", "energy_above_hull_meV_per_atom": 15, "magnetic_order": "none"}, "run_times": {"this_property": ["Our DFT code, r²SCAN single point with Bader charges (5 atoms, 1,215 k-points): 19 s on 4 vCPUs (AMD EPYC)."]}}